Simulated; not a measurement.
{"formula": "K3H2Br3", "space_group": "C2/m", "property": "orbital make-up of the electronic states", "method": {"name": "r²SCAN+rVV10, with Löwdin's projections of the states", "program": "our DFT code", "known_error": "In our tests on 61 crystals, our DFT code and VASP agreed within 0.05 eV on a centre and 1 point on a share nine times in ten, but another choice of orbitals often changes a share by 10 to 60% of itself, and typically moves a centre by 0.1 eV, or by 0.3 for an early metal's d and 0.7 for a metal's p."}, "notes": ["Our DFT code projects the states on free atoms' orbitals, made orthogonal by Löwdin's method, and our own script averages over energy, so counts and shares are approximate.", "A shell's centre is the mean energy of the middle 80% of its filled states, over all its element's atoms, and its marks are the means around their 10% and 90% points. Its count includes its share of the bonds, so a formally empty shell has one too.", "Energies are from the valence-band top, and states are counted down to −12 eV, or −17 for K 3p and Br 4p. A shell may have gaps between its marks, so its centre is a mean and needn't be a level. Weight in a distant band can pull a mark far out, and the centre too.", "The shares of the highest filled and the lowest empty state are means over any states that are degenerate with them. Those within 0.3 eV can differ, since a flatter band nearby can outweigh that state.", "These states are calculated without spin–orbit coupling, which would split Br 4p.", "The remaining notes are on the crystal's structure and ground state.", "The gap in r²SCAN+rVV10 is typically 20 to 30% too narrow, by our tests."], "caution": "Some of these results are doubtful; see the notes after them.", "structure": {"cell": {"a": 6.512, "b": 6.486, "c": 11.949, "beta": 101.75}, "sites": [["K", "2a", 0, 0, 0], ["K", "4i", 0.3943, 0, 0.7222], ["H", "4i", 0.4461, 0, 0.4815], ["Br", "2b", 0, 0.5, 0], ["Br", "4i", 0.1034, 0, 0.2806]], "relaxed_in": "r²SCAN+rVV10", "starting_structure": "a calculated one from the Alexandria database"}, "values": {"filled_shells": {"K 3p": {"electrons_per_atom": 6.0, "centre_eV": -11.57, "lower_mark_eV": -11.8, "upper_mark_eV": -11.3}, "H 1s": {"electrons_per_atom": 1.0, "centre_eV": -4.95, "lower_mark_eV": -5.0, "upper_mark_eV": -4.8}, "Br 4p": {"electrons_per_atom": 5.8, "centre_eV": -0.47, "lower_mark_eV": -0.9, "upper_mark_eV": -0.2}}, "shares_within_0.3_eV_of_the_valence_band_top_percent": {"Br 4p": 98, "the rest": 1}, "shares_within_0.3_eV_of_the_conduction_band_bottom_percent": {"Br 4p": 3, "H 1s": 2, "the rest": 96}, "shares_of_the_highest_filled_state_percent": {"Br 4p": 99, "H 1s": 1, "the rest": 1}, "shares_of_the_lowest_empty_state_percent": {"H 1s": 1, "Br 4p": 1, "the rest": 98}}, "ground_state": {"method": "r²SCAN+rVV10", "program": "our DFT code", "energy_above_hull_meV_per_atom": 40, "magnetic_order": "none"}, "notes_on_the_results": {"notes": ["The highest energy at which K 3p holds most of the states is −11.21 eV, and the next band begins 6.20 eV above that.", "The rest of the states lies in shells that aren't named, such as most elements' outer s, or in no orbital, as between the atoms. At the conduction-band bottom it is so large that the named shells are a poor description. Most metals' empty p shells aren't projected on, so their neighbours' counts and shares take in part of that weight.", "The remaining notes are on the crystal's structure and ground state.", "The crystal's relaxation began in space group P-1 with 8 atoms in the primitive cell, and ended within 0.03 Å of the higher symmetry of space group C2/m."]}, "run_times": {"this_property": ["Our DFT code, r²SCAN+rVV10 single point with density of states (8 atoms, 108 k-points, 720-point k-mesh for the density of states): 39 s on 16 vCPUs (Intel Xeon)."]}}